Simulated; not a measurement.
{"formula": "BiCuPdSe3", "space_group": "P2_12_12_1", "property": "point defect", "of": {"defect": "Ho on Bi's site"}, "method": {"name": "r²SCAN supercell at one k-point, searched from several starting structures in PBEsol, corrected for its size, and set against HSE06's band edges, with the 4f electrons of Ho held in the core, as many as Ho³⁺ has", "program": "VASP 6.6.1, with our DFT code for the band edges and the permittivity, and pydefect 0.10.1 for the correction", "known_error": "This sort of defect wasn't checked systematically, but donors' levels deeper than 0.1 eV were 0.4 eV from measured ones on average, and anion vacancies' 0.6 eV; any level at which the 4f shell of Ho gains or loses an electron is missing, and so is any charge that needs one; formation energies were 0.5 eV off for Schottky and Frenkel pairs, nearly all in halides, and a like calculation of neutral oxygen vacancies was 0.8 eV off."}, "notes": ["Charges from +2 to −2 were calculated, in a supercell of 48 atoms whose images lie 9.5 Å apart. There, at one mean-value k-point, away from Γ, VASP relaxed 15 defect structures with PBEsol, and then, with r²SCAN, the best at each charge that the defect held. A relaxation stops, often at its first step in the second functional, once it is predicted to gain under 4 meV more in the first or 8 meV in the second, and that gain is counted. One that runs out of steps may have up to 50 meV left. The size correction (after Kumagai and Oba) uses a static permittivity of 29 to 35 by axis, from our DFT code's perturbation theory with r²SCAN. That functional gives this crystal a direct gap of only 0.53 eV, so the permittivity is a rough one, from a coarse k-mesh that avoids the points of high symmetry.", "The 4f electrons of Ho are held in the core, so any band edge, level or trapping that they would bring is left out.", "An electron that might trap itself beside it wasn't sought. Only the nearest neighbours are listed, so longer bonds may be left out.", "The remaining notes are on the crystal's structure and ground state.", "r²SCAN puts Cu's and Ag's filled d levels too high, so such a compound's gap is typically 0.6 to 1.1 eV too narrow, and can close."], "caution": "The crystal's structure or ground state is in some doubt; see the notes after the results.", "values": {"host_band_gap_eV": 1.0, "stable_charges": [0], "transition_levels": [], "formation_energy_with_fermi_level_at_valence_band_top_eV": {"0": 1.16}, "formation_energy_with_fermi_level_in_mid_gap_eV": 1.16, "growth_for_these_energies": {"favours_the_defect": "most", "chemical_potentials_from_elements_at_0_K_eV": {"Ho": -4.82, "Bi": -0.53}, "in_equilibrium_with": ["solid Cu₃Se₂ from the Materials Project", "solid PdSe from the Materials Project", "solid PdCu₃ from the Materials Project", "solid Ho₂Se₃ from the Materials Project"]}}, "structure": {"cell": {"a": 5.125, "b": 8.054, "c": 13.437}, "sites": [["Bi", "4a", 0.0879, 0.1216, 0.1326], ["Cu", "4a", 0.0301, 0.1147, 0.4393], ["Pd", "4a", 0.0068, 0.6342, 0.7503], ["Se", "4a", 0.2284, 0.1331, 0.9124], ["Se", "4a", 0.2331, 0.6331, 0.9142], ["Se", "4a", 0.2463, 0.3822, 0.7026]], "relaxed_in": "r²SCAN", "starting_structure": "a measured one from the Crystallography Open Database"}, "ground_state": {"method": "r²SCAN", "program": "our DFT code", "energy_above_hull_meV_per_atom": 0, "magnetic_order": "none"}, "notes_on_the_results": {"notes": ["Aligned by the mean electrostatic potential, HSE06's valence-band top lies 0.43 eV below r²SCAN's, and its conduction-band bottom 0.09 eV above r²SCAN's, whose gap is 0.48 eV with the supercell's settings. These values leave out spin–orbit coupling, which narrows the ground state's gap by 0.09 eV. Unless it is said below, a deep level stays put while those edges move, so its depth changes by that edge's shift.", "The defect is neutral at every Fermi level, with no level in the gap.", "At a charge of 0, it has 4 Se at 2.79 to 2.96 Å and 2 Pd at 3.21 to 3.26 Å, where Bi had 4 Se at 2.77 to 3.05 Å and 2 Pd at 3.27 to 3.37 Å.", "The remaining notes are on the crystal's structure and ground state.", "The ground state's band edges weren't searched for again with spin–orbit coupling, so its gap with that may be too wide."]}, "run_times": {"this_property": ["Our DFT code, HSE06 single point with band energies (24 atoms, 30 k-points, bands at 9 k-points): 12 min on 32 vCPUs (AMD EPYC).", "Our DFT code, r²SCAN single point with band energies (24 atoms, 54 k-points, bands at 4 k-points): 23 s on 16 vCPUs (AMD EPYC).", "Our DFT code, r²SCAN DFPT permittivity and Born charges with their ground state (24 atoms, 30 k-points): 36 min on 16 vCPUs (AMD EPYC).", "Our DFT code, r²SCAN DFPT Γ-point phonons with their ground state (24 atoms, 30 k-points): 6.2 h on 16 vCPUs (AMD EPYC).", "pydefect, finite-size charge corrections, 12 runs: 2 s each on 4 vCPUs (AMD EPYC), summing to 24 s.", "Its runs, timed or not, include those on the perfect crystal, and any on an element, but not those behind its hull of competing phases."]}}